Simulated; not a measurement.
{"film": "amorphous Ga₂O₃", "defect": "two H in an oxygen vacancy", "method": "Plane-wave PAW DFT in our DFT code, at the one k-point (¼, ¼, ¼) and at the film's own fixed lattice. r²SCAN found the structures, with the middle of a smooth cutoff at 330 eV in the searches and then at 540 eV. HSE06, DD-PBE0 and HISS are single points at those structures, at 510 eV. DD-PBE0 has 1/ε∞ = 0.307 of exact exchange, by the film's calculated ε∞, and HISS is a double range-separated hybrid. An even number of electrons was relaxed without spin, and then tested for a lower magnetic state in r²SCAN, but in the hybrids only at saddles with a narrow gap. \"HSE06, relaxed\" is no single point, but has each structure converged again in HSE06. At each charge DFT relaxed starting structures about the site, and for a full shell that stayed there a learned potential proposed more. The lowest form at the site was taken, which needn't be the lowest in the cell. Where hops were searched, it then settled, step by step, into any lower minimum that it reaches with its electrons kept, either over less than 0.2 eV or, if that minimum is no hop away, by a way no higher than its lowest hop. Values are for the settled form unless they say otherwise. At charge 0 only forms with both H on metals were searched, and others may lie lower. At +2, which was searched less widely, the pair is H₂, or one H on metal with a hydroxyl near it. A formation energy has the Fermi level at the conduction edge, counts O from ½O₂ and H from ½H₂ at rest, and has Kumagai and Oba's correction for a charge's images. A level (q/q′) is the Fermi level at which those charges tie. Levels are counted from the same method's conduction edge in the perfect cell, with its atoms at rest, so a negative one is in the gap and a positive one in the band. A hop moves an O or H by over 1.5 Å to another site, or changes what an H is bonded to. It keeps any trapped electrons at every minimum and saddle on its way, and in r²SCAN has a barrier back of at least 0.15 eV. Its barrier is r²SCAN's highest saddle over the start, with no zero-point energy or correction for images. Where it has several, those within 0.1 eV of that one were tested too, and some lower ones, as where its prefactor is large. Its rate adds the waiting time over any of them that lengthens the wait by a quarter or more in some method. An untested one may still be the slowest. A rate is along that one way, and counts no time in any minimum but the start. A hop's end may fall further. A single hop may be undone, so these aren't the activation energies of diffusion. Rates are from harmonic transition-state theory with quantum modes and no thermal expansion, times Skodje and Truhlar's tunnelling factor for a parabolic barrier. A prefactor is one saddle's rate divided by exp(−barrier/kT), so it includes the zero-point energy, which the barrier leaves out. Every method's rate has r²SCAN's prefactor, in which any other mode within 15 cm⁻¹ of zero counts as 15. A site that has no such form, as one that traps nothing, has no value. A hop is a site's lowest of its sort in r²SCAN, even where the defect would sooner ionise. A site has no value where none of that sort was converged, and may have none where its search suggests a lower one, so those that have one needn't be typical. Nor has it one in a method in which the hop is shallow, with a filled level at its start or a counted saddle over the conduction edge or within 0.3 eV of it. Two sites of a cell that give the same values, as where they lead to one form, count once. Each quantity is over the sites that have it in all the methods shown, and a method that lacks over a fifth of its sites isn't shown. Sites are grouped by the metals about the vacant site, the hydroxyl's O or the hydride, and for a level about the O that was taken out.", "film's_making": "The film is modelled by 8 cubic, periodic and stoichiometric cells of 180 atoms, with no surface and no hydrogen of their own. A learned potential cooled each from a melt, at 10 K/ps from 1,900 to 700 K, at no pressure. r²SCAN relaxed the cells to zero pressure, though a cube keeps a shear stress of about 1 GPa, and aged them: it put a vacancy (neutral, and +2) or a proton at each O, or a hydride beside each metal atom, relaxed, undid that and relaxed again, and kept any form that was over 0.04 eV lower with no O–O or metal–metal bond. A wider search can still find lower ones. A sputtered or ALD film isn't made so, and its structure may differ.", "known_errors": {"levels": "At 34 sites r²SCAN's search was repeated with twice the effort and another seed. Of their 60 forms, 49 kept their energy within 0.05 eV. Seven came out lower, by up to 0.4 eV (about 30% of r²SCAN's gap), and four higher, by up to 0.75. Forms in five compositions were relaxed again in cells eight times as large, in r²SCAN at the lower cutoff and with no new search. Some bare vacancies then gave their electrons to the band, and fell by 0.4 to 1.5 eV (30% of r²SCAN's gap or more), so the small cell can hold forms that a film wouldn't. They were all three neutral ones whose filled level lay within 0.3 eV of the conduction edge, three of 13 from there to 0.7, and seven of nine at +1 within 0.6, but none of 13 deeper forms. With electrons kept at the defect, 39 levels moved by 0.05 eV (root mean square; 4% of that gap), and 81 formation energies by 0.06, but 20 others, in which more than five atoms move over 0.5 Å, by 0.18 (15%). At the same structures, 16 r²SCAN levels differed in VASP by 0.04 eV, and 40 formation energies by 0.07 (root mean squares; 3 and 5% of the gap). From each method's conduction edge, 29 levels lay on average 0.57 eV higher in r²SCAN than in the RPA with G₀W₀'s edge, and 0.40 higher in HSE06 (19 and 14% of G₀W₀'s gap). DD-PBE0's and HISS's differed from the RPA's by 2 and 5% of it (root mean squares), though their gaps are 17% wider.", "hops": "At 34 sites r²SCAN's search was repeated with twice the effort and another seed. Of their 50 lowest barriers, 37 stayed within 0.05 eV. The rest moved by a median of 24%, and three several-fold, mostly as the defect began in another form. At the full cutoff and with opposite finite differences, 12 hops' r²SCAN prefactors moved by 0.08 of a decade (root mean square; 20%), but the harmonic approximation itself wasn't tested. Converged again in cells eight times as large, in r²SCAN at the lower cutoff, 61 barriers moved by 0.10 eV (root mean square; 12% of their mean), and most where the defect rearranges the film widely. Nine more had saddles whose filled level lay over r²SCAN's conduction edge or within 0.3 eV of it, and at least four of those ionised. Even with their electrons kept at the defect, the nine fell by 25% on average (17% in HSE06 at those structures), and two by over 75%. At the same structures, 31 r²SCAN barriers differed in VASP by 0.05 eV (root mean square; 6%). Against the RPA at the same structures, 36 barriers of defects with H were on average 12% lower in r²SCAN, and 7 to 8% in HSE06 and DD-PBE0, while HISS's scattered by 12%. For 24 of bare vacancies, the root mean square difference was 5% in HSE06 and DD-PBE0, 10% in r²SCAN and 14% in HISS."}, "lab_check": {"levels": "We found no measured thermodynamic level or formation energy of this defect in an amorphous film, so those and their trends with composition are unchecked. HSE06's gap of amorphous InGaZnO₄ is 21% under measured ones, and DD-PBE0's and HISS's are 8 to 9% over.", "hops": "We found no measured barrier or rate that is known to be this defect's, so these values are unchecked. Models of films' anneals and transistors' drift that were built on like calculations have missed their tests against measurements."}, "density_g/cm³": 5.26, "sites": "8 in 8 cells, each chosen at random, apart from its cell's others", "mean_gap_eV": {"r²SCAN": 2.41, "HSE06": 3.57, "DD-PBE0": 4.87, "HISS": 4.62, "HSE06, relaxed": 3.6}, "sites_that_trap_no_further_electrons_in_r²SCAN,_which_alone_searched_them": 0, "other_sites_by_their_stable_charge_at_the_conduction_edge,_before_any_hop": {"r²SCAN": {"0": 4, "+2": 4}, "HSE06": {"0": 8}, "DD-PBE0": {"0": 8}, "HISS": {"0": 8}, "HSE06, relaxed": {"0": 8}}, "the level (+2/0) from the conduction edge, in eV": {"sites": 8, "mean": {"r²SCAN": 0.03, "HSE06": -0.21, "DD-PBE0": -0.75, "HISS": -0.63, "HSE06, relaxed": -0.23}, "standard_deviation": {"r²SCAN": 0.09, "HSE06": 0.09, "DD-PBE0": 0.09, "HISS": 0.11, "HSE06, relaxed": 0.08}, "least": {"r²SCAN": -0.1, "HSE06": -0.35, "DD-PBE0": -0.91, "HISS": -0.8, "HSE06, relaxed": -0.37}, "most": {"r²SCAN": 0.16, "HSE06": -0.09, "DD-PBE0": -0.61, "HISS": -0.47, "HSE06, relaxed": -0.12}}, "the level (+2/0) from the conduction edge once each charge has made the most downhill of its lowest few hops, if any, in eV": {"sites": 8, "mean": {"r²SCAN": -0.07, "HSE06": -0.31, "DD-PBE0": -0.84, "HISS": -0.71, "HSE06, relaxed": -0.33}, "standard_deviation": {"r²SCAN": 0.11, "HSE06": 0.12, "DD-PBE0": 0.12, "HISS": 0.13, "HSE06, relaxed": 0.12}, "least": {"r²SCAN": -0.23, "HSE06": -0.49, "DD-PBE0": -1.02, "HISS": -0.91, "HSE06, relaxed": -0.51}, "most": {"r²SCAN": 0.11, "HSE06": -0.12, "DD-PBE0": -0.67, "HISS": -0.54, "HSE06, relaxed": -0.15}}, "the formation energy at charge +2, in eV": {"sites": 8, "mean": {"r²SCAN": 4.49, "HSE06": 4.87, "DD-PBE0": 6.02, "HISS": 5.98, "HSE06, relaxed": 4.93}, "standard_deviation": {"r²SCAN": 0.22, "HSE06": 0.25, "DD-PBE0": 0.28, "HISS": 0.35, "HSE06, relaxed": 0.24}, "least": {"r²SCAN": 4.25, "HSE06": 4.53, "DD-PBE0": 5.59, "HISS": 5.39, "HSE06, relaxed": 4.56}, "most": {"r²SCAN": 4.9, "HSE06": 5.34, "DD-PBE0": 6.51, "HISS": 6.54, "HSE06, relaxed": 5.38}}, "the formation energy at charge 0, in eV": {"sites": 8, "mean": {"r²SCAN": 4.54, "HSE06": 4.46, "DD-PBE0": 4.51, "HISS": 4.72, "HSE06, relaxed": 4.46}, "standard_deviation": {"r²SCAN": 0.25, "HSE06": 0.27, "DD-PBE0": 0.29, "HISS": 0.34, "HSE06, relaxed": 0.26}, "least": {"r²SCAN": 4.17, "HSE06": 4.09, "DD-PBE0": 4.1, "HISS": 4.2, "HSE06, relaxed": 4.09}, "most": {"r²SCAN": 4.87, "HSE06": 4.87, "DD-PBE0": 4.99, "HISS": 5.34, "HSE06, relaxed": 4.86}}, "the energy of filling the same site's vacancy from H₂, from charge 0 to 0, for each H and with electrons at the conduction edge, in eV": {"sites": 7, "mean": {"r²SCAN": 0.22, "HSE06": 0.27, "DD-PBE0": 0.24, "HISS": 0.2, "HSE06, relaxed": 0.27}, "standard_deviation": {"r²SCAN": 0.07, "HSE06": 0.07, "DD-PBE0": 0.08, "HISS": 0.12, "HSE06, relaxed": 0.07}, "least": {"r²SCAN": 0.16, "HSE06": 0.2, "DD-PBE0": 0.15, "HISS": 0.07, "HSE06, relaxed": 0.19}, "most": {"r²SCAN": 0.36, "HSE06": 0.4, "DD-PBE0": 0.36, "HISS": 0.4, "HSE06, relaxed": 0.4}}, "the energy of filling the same site's vacancy from H₂, from charge +2 to 0, for each H and with electrons at the conduction edge, in eV": {"sites": 7, "mean": {"r²SCAN": -0.5, "HSE06": -0.7, "DD-PBE0": -1.25, "HISS": -1.12, "HSE06, relaxed": -0.73}, "standard_deviation": {"r²SCAN": 0.41, "HSE06": 0.4, "DD-PBE0": 0.39, "HISS": 0.39, "HSE06, relaxed": 0.4}, "least": {"r²SCAN": -1.03, "HSE06": -1.26, "DD-PBE0": -1.84, "HISS": -1.76, "HSE06, relaxed": -1.28}, "most": {"r²SCAN": -0.13, "HSE06": -0.32, "DD-PBE0": -0.86, "HISS": -0.7, "HSE06, relaxed": -0.34}}, "the barrier of the lowest hop found at charge 0 (from two H on metals to H₂), in eV": {"sites": 8, "mean": {"r²SCAN": 1.35, "HSE06": 1.42, "DD-PBE0": 1.49, "HISS": 1.62, "HSE06, relaxed": 1.42}, "standard_deviation": {"r²SCAN": 0.2, "HSE06": 0.22, "DD-PBE0": 0.24, "HISS": 0.28, "HSE06, relaxed": 0.22}, "least": {"r²SCAN": 1.03, "HSE06": 1.08, "DD-PBE0": 1.15, "HISS": 1.29, "HSE06, relaxed": 1.08}, "most": {"r²SCAN": 1.63, "HSE06": 1.74, "DD-PBE0": 1.85, "HISS": 2.03, "HSE06, relaxed": 1.74}}, "log10 of the rate per second of the lowest hop found at charge 0 (from two H on metals to H₂), at 100 °C": {"sites": 8, "mean": {"r²SCAN": -4.4, "HSE06": -5.3, "DD-PBE0": -6.3, "HISS": -8.0, "HSE06, relaxed": -5.3}, "standard_deviation": {"r²SCAN": 2.6, "HSE06": 2.8, "DD-PBE0": 3.0, "HISS": 3.6, "HSE06, relaxed": 2.8}}, "log10 of the rate per second of the lowest hop found at charge 0 (from two H on metals to H₂), at 250 °C": {"sites": 8, "mean": {"r²SCAN": 0.6, "HSE06": -0.1, "DD-PBE0": -0.8, "HISS": -2.0, "HSE06, relaxed": -0.1}, "standard_deviation": {"r²SCAN": 1.8, "HSE06": 1.9, "DD-PBE0": 2.1, "HISS": 2.5, "HSE06, relaxed": 1.9}}, "log10 of the rate per second of the lowest hop found at charge 0 (from two H on metals to H₂), at 400 °C": {"sites": 8, "mean": {"r²SCAN": 3.4, "HSE06": 2.9, "DD-PBE0": 2.3, "HISS": 1.4, "HSE06, relaxed": 2.9}, "standard_deviation": {"r²SCAN": 1.4, "HSE06": 1.5, "DD-PBE0": 1.6, "HISS": 1.9, "HSE06, relaxed": 1.5}}, "the barrier of the lowest hop found at charge 0 (H moves among the metals), in eV": {"sites": 8, "mean": {"r²SCAN": 0.88, "HSE06": 0.87, "DD-PBE0": 0.88, "HISS": 0.9, "HSE06, relaxed": 0.88}, "standard_deviation": {"r²SCAN": 0.43, "HSE06": 0.37, "DD-PBE0": 0.34, "HISS": 0.29, "HSE06, relaxed": 0.38}, "least": {"r²SCAN": 0.35, "HSE06": 0.46, "DD-PBE0": 0.52, "HISS": 0.53, "HSE06, relaxed": 0.46}, "most": {"r²SCAN": 1.72, "HSE06": 1.6, "DD-PBE0": 1.53, "HISS": 1.42, "HSE06, relaxed": 1.61}}, "log10 of the rate per second of the lowest hop found at charge 0 (H moves among the metals), at 100 °C": {"sites": 8, "mean": {"r²SCAN": 1.1, "HSE06": 1.2, "DD-PBE0": 1.2, "HISS": 0.9, "HSE06, relaxed": 1.2}, "standard_deviation": {"r²SCAN": 6.6, "HSE06": 5.8, "DD-PBE0": 5.3, "HISS": 4.6, "HSE06, relaxed": 5.8}}, "log10 of the rate per second of the lowest hop found at charge 0 (H moves among the metals), at 250 °C": {"sites": 8, "mean": {"r²SCAN": 4.5, "HSE06": 4.6, "DD-PBE0": 4.5, "HISS": 4.4, "HSE06, relaxed": 4.6}, "standard_deviation": {"r²SCAN": 4.8, "HSE06": 4.2, "DD-PBE0": 3.9, "HISS": 3.4, "HSE06, relaxed": 4.2}}, "log10 of the rate per second of the lowest hop found at charge 0 (H moves among the metals), at 400 °C": {"sites": 8, "mean": {"r²SCAN": 6.4, "HSE06": 6.4, "DD-PBE0": 6.4, "HISS": 6.3, "HSE06, relaxed": 6.4}, "standard_deviation": {"r²SCAN": 3.8, "HSE06": 3.4, "DD-PBE0": 3.1, "HISS": 2.7, "HSE06, relaxed": 3.4}}, "the barrier of the lowest hop found at charge 0 (from two H on metals to one H on metal and a hydroxyl), in eV": {"sites": 7, "mean": {"r²SCAN": 1.3, "HSE06": 1.32, "DD-PBE0": 1.37, "HISS": 1.46, "HSE06, relaxed": 1.32}, "standard_deviation": {"r²SCAN": 0.32, "HSE06": 0.32, "DD-PBE0": 0.32, "HISS": 0.31, "HSE06, relaxed": 0.31}, "least": {"r²SCAN": 0.78, "HSE06": 0.78, "DD-PBE0": 0.81, "HISS": 0.88, "HSE06, relaxed": 0.79}, "most": {"r²SCAN": 1.75, "HSE06": 1.78, "DD-PBE0": 1.81, "HISS": 1.88, "HSE06, relaxed": 1.77}}, "log10 of the rate per second of the lowest hop found at charge 0 (from two H on metals to one H on metal and a hydroxyl), at 100 °C": {"sites": 7, "mean": {"r²SCAN": -3.1, "HSE06": -3.5, "DD-PBE0": -4.1, "HISS": -5.4, "HSE06, relaxed": -3.4}, "standard_deviation": {"r²SCAN": 4.2, "HSE06": 4.2, "DD-PBE0": 4.2, "HISS": 4.1, "HSE06, relaxed": 4.2}}, "log10 of the rate per second of the lowest hop found at charge 0 (from two H on metals to one H on metal and a hydroxyl), at 250 °C": {"sites": 7, "mean": {"r²SCAN": 1.5, "HSE06": 1.3, "DD-PBE0": 0.8, "HISS": -0.1, "HSE06, relaxed": 1.3}, "standard_deviation": {"r²SCAN": 3.0, "HSE06": 2.9, "DD-PBE0": 2.9, "HISS": 2.9, "HSE06, relaxed": 2.9}}, "log10 of the rate per second of the lowest hop found at charge 0 (from two H on metals to one H on metal and a hydroxyl), at 400 °C": {"sites": 7, "mean": {"r²SCAN": 4.1, "HSE06": 3.9, "DD-PBE0": 3.6, "HISS": 2.9, "HSE06, relaxed": 3.9}, "standard_deviation": {"r²SCAN": 2.3, "HSE06": 2.2, "DD-PBE0": 2.3, "HISS": 2.2, "HSE06, relaxed": 2.2}}}